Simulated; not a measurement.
{"formula": "CsAuGa2", "space_group": "Cmcm", "property": "plasma frequency and Fermi velocity", "method": {"name": "r²SCAN", "program": "The DFT code and BoltzTraP2 26.3.1", "known_error": "In our tests on 28 metals, its plasma frequencies missed the measured ones by 13% in the median and were mostly too high, most of all in the magnets Fe and FeSn, at 1.7 and 2.6 times the measured."}, "notes": ["BoltzTraP2 interpolated the bands from 396 irreducible k-points. The sums over the Fermi surface are at 300 K, without spin–orbit coupling. The plasma frequency is Drude's, unscreened. All electrons are taken to have one mean free path λ, which isn't calculated. Correlations that make electrons heavier are left out."], "structure": {"cell": {"a": 4.34, "b": 14.012, "c": 7.647}, "sites": [["Cs", "4c", 0, 0.0352, 0.25], ["Au", "4c", 0, 0.7701, 0.25], ["Ga", "8f", 0, 0.3057, 0.0641]], "relaxed_in": "r²SCAN", "starting_structure": "a calculated one from the Alexandria database"}, "values": {"plasma_frequency_eV": 3.39, "rms_fermi_velocity_1e5_m_per_s": 5.01, "resistivity_times_mean_free_path_1e-16_ohm_m2": 24.8, "lowest_plasma_frequency_eV": 1.28, "highest_plasma_frequency_eV": 4.07, "resistivity_times_mean_free_path_along_best_axis_1e-16_ohm_m2": 17.2, "resistivity_times_mean_free_path_along_worst_axis_1e-16_ohm_m2": 123}, "ground_state": {"method": "r²SCAN", "program": "dft", "energy_above_hull_meV_per_atom": 35, "magnetic_order": "none"}, "notes_on_the_results": {"notes": ["The plasma frequency is 4.07 eV along c, 4.04 along a and 1.28 along b, with a root mean square of 3.39. On their own k-mesh, these sums have 0.51 states per eV and atom at the Fermi level.", "The resistivity times λ is 17.2 × 10⁻¹⁶ Ω m² along a, 18.3 along c and 123 along b, with a harmonic mean of 24.8."]}, "run_times": {"this_property": ["r²SCAN single point with band energies (8 atoms, 192 k-points, bands at 68 k-points): 35 s on 4 vCPUs (Intel Xeon).", "r²SCAN single point with band energies, 4 runs (8 atoms, 192 k-points): from 22 s (bands at 320 k-points) to 25 s (bands at 396 k-points) on 16 vCPUs (Intel Xeon), summing to 95 s.", "BoltzTraP2, band interpolation and Boltzmann transport, 3 runs (8 atoms, 4 bands): from 3 s (68 irreducible k-points) to 5 s (396 irreducible k-points) on 4 vCPUs (AMD EPYC), summing to 11 s.", "Together these used 28 vCPU-minutes."]}}